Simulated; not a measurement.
{"material": "C2/c Ta₆S(001) on P-6m2 WC(10-11)", "family": "joints between two conductors", "design": {"substrate": "WC", "film": "Ta6S", "fit": 1}, "method": "One abrupt interface between two stoichiometric slabs in vacuum, at 0 K, with the film strained to the substrate. Indices are on the axes of each space group's standard setting. Each crystal was relaxed beforehand in r²SCAN+rVV10 in VASP. The learned potential PET-MAD ranked its faces and endings, and with D3 chose the arrangement, and but for magnetic metals and some other magnets set the film's thinning and inner displacements and each slab's far face, which DFT holds as they are. r²SCAN+rVV10 in our DFT code (PAW, 480 eV, dipole correction) relaxed up to 6 Å on each side of the interface, and the same atoms of each slab alone, for up to three pairs of endings. The values are those of the pair with the highest work of separation less the cost of its two cuts, which is the potential's less what the bare slabs gain in DFT.", "check_against_measurements": {"summary": "The works were compared with published values for 30 pairs. The 6 pairs of solid elements, whose values rest on estimated surface energies, were 0.27 J/m² off (root mean square), but the 24 of a metal on a carbide, nitride or boride, mostly measured as liquid drops and then raised by 28% (the median by which the solid metals' calculated surface energies exceed their liquids' measured surface tensions), were 1.3 J/m² too high on average, and their differences hardly beat predicting none (1.15 against 1.26 J/m²). The work functions of 41 faces, nearly all of elements, were 0.31 eV off, and 0.11 eV too low on average. Works between other compounds, and the distance, are unchecked. About a fifth of the library was added after this comparison: most of its magnets, ordered alloys and semimetals, every crystal of over 24 atoms, and those with Pr, Nd or a noble gas.", "properties": {"work of separation": {"bar": "missed, with an error in a change of 1.18 J/m², against a bar of 0.45 and 1.44 for predicting no change", "least_change_taken_as_resolved": "1.45 J/m²"}, "contact potential": {"bar": "missed, with an error in a change of 0.41 eV, against a bar of 0.30 and 0.82 for predicting no change", "least_change_taken_as_resolved": "0.45 eV"}}}, "warnings": ["Only those faces of Ta₆S that have small cells were tried, so it may have one of lower energy.", "Nothing tests how far the two crystals would react in time, or whether this interface could be grown. Other faces, endings or oxygen contents can give very different values."], "caution": "Some of these results are doubtful; see the notes after them.", "substrate": {"formula": "WC", "space_group": "P-6m2", "lattice_lengths_A": [2.905, 2.905, 2.833], "face": "(10-11)", "cells_in_the_ending": 1, "outer_planes_before_relaxing": "W, C at 0.3 Å, W at 1.9 Å, C at 2.2 Å", "on_the_relaxed_bare_face": "each element's outermost atom lies at a depth of 0.0 Å for W and 0.2 Å for C", "bare_work_function_eV": 4.22}, "film": {"formula": "Ta6S", "space_group": "C2/c", "lattice_lengths_A": [14.161, 5.256, 14.791], "face": "(001)", "cells_in_the_ending": 1, "outer_planes_before_relaxing": "Ta, Ta₂ at 1.0 Å, Ta₂ at 1.9 Å, Ta₂ at 2.8 Å (the cut goes through a plane of Ta₂, and leaves it partly filled, with Ta)", "on_the_relaxed_bare_face": "each element's outermost atom lies at a depth of 0.0 Å for Ta and 4.4 Å for S", "note": "The lattice lengths are the unstrained crystal's, and the bare levels the strained film's.", "bare_work_function_eV": 3.74}, "fit": "2 cells of Ta₆S(001) on 7 of WC(10-11), with [1-10] along [10-1-2], in 77.0 Å² and 154 atoms; the film is strained by +3.3% and +0.2% in the plane and −1.3% along its normal", "values": {"work_of_separation_J_per_m2": 5.19, "shortest_distance_across_A": 2.21, "contact_potential_eV": -0.48}, "standard_errors": {}, "definitions": {"work_of_separation_J_per_m2": "The energy to part the interface into two relaxed slabs, with the film still strained.", "shortest_distance_across_A": "The shortest distance between an atom of the substrate and one of the film.", "contact_potential_eV": "The film's work function less the substrate's, on the bare faces that join."}, "search": ["the learned potential PET-MAD, with D3's dispersion, relaxed 32 placings of 2 pairs of endings, and has a work of separation of 5.63 J/m² for this one", "WC ends, before relaxing and in one cell of its face, in W, C at 0.3 Å, W at 1.9 Å, C at 2.2 Å", "Ta₆S ends, before relaxing and in one cell of its face, in Ta, Ta₂ at 1.0 Å, Ta₂ at 1.9 Å, Ta₂ at 2.8 Å (the cut goes through a plane of Ta₂, and leaves it partly filled, with Ta)"], "other_endings": [], "bonding": "shortest distance across 2.21 Å (Ta–C, the film's atom first); contacts within 1.17 times their covalent radii and 0.7 Å of both atoms' shortest: Ta–C 14.3 per nm² at 2.21–2.62 Å, Ta–W 26.0 per nm² at 2.54–3.16 Å", "structure": {"cell_A": [[0.0, 7.577, 0.0], [-10.167, 3.789, 0.0], [0.0, 0.0, 38.4]], "symbols": "C W C W C W C W C W C W C W C W C W C W C W C W C W C W C W C W C W C W C W C W C W C W C W C W C W C W C W C W C W C W C W C W C W C W C W C W C W C W C W C W C W C W C W C W C W C W C W C W C W Ta Ta S S Ta Ta Ta Ta Ta Ta Ta Ta Ta Ta Ta Ta S S Ta Ta Ta Ta Ta Ta Ta Ta Ta Ta Ta Ta S S Ta Ta Ta Ta Ta Ta Ta Ta Ta Ta Ta Ta S S Ta Ta Ta Ta Ta Ta Ta Ta Ta Ta", "substrate_atoms": 98, "positions_from_the_learned_potential_A": [[-5.81, 2.94, 6.71], [-7.26, 8.97, 6.99], [-5.81, 8.44, 8.55], [-5.81, 3.02, 8.84], [-7.26, 10.09, 10.45], [-5.81, 8.48, 10.75], [-7.26, 7.97, 12.33], [-7.26, 10.14, 12.64], [-5.8, 9.63, 14.24], [-7.25, 8.02, 14.54], [-7.24, 3.71, 16.06], [-5.8, 9.68, 16.48], [-7.25, 9.2, 18.1], [-8.59, 7.53, 18.22], [-4.36, 6.73, 6.71], [-5.81, 5.19, 6.99], [-4.36, 4.65, 8.55], [-4.36, 6.81, 8.84], [-5.81, 6.3, 10.45], [-4.36, 4.69, 10.75], [-5.81, 4.18, 12.33], [-5.81, 6.35, 12.64], [-4.36, 5.85, 14.25], [-5.8, 4.23, 14.54], [-5.8, 7.52, 16.16], [-4.37, 5.9, 16.52], [-5.81, 5.38, 18.23], [-7.32, 3.71, 18.21], [-2.91, 2.94, 6.71], [-4.36, 8.97, 6.99], [-2.91, 8.44, 8.55], [-2.91, 3.02, 8.84], [-4.36, 2.51, 10.45], [-2.9, 8.48, 10.75], [-4.36, 7.97, 12.33], [-4.36, 2.57, 12.64], [-2.92, 2.06, 14.22], [-4.36, 8.02, 14.55], [-4.37, 3.74, 16.17], [-2.93, 2.12, 16.44], [-4.4, 9.21, 18.15], [-5.86, 7.59, 18.41], [-1.46, 6.73, 6.71], [-2.9, 5.19, 6.99], [-1.45, 4.65, 8.55], [-1.45, 6.81, 8.84], [-2.91, 6.3, 10.45], [-1.45, 4.69, 10.75], [-2.9, 4.18, 12.33], [-2.9, 6.35, 12.64], [-1.47, 5.84, 14.22], [-2.92, 4.23, 14.54], [-2.93, 7.51, 16.11], [-1.48, 5.88, 16.42], [-2.97, 5.39, 18.09], [-4.4, 3.73, 18.46], [-0.0, 2.94, 6.71], [-1.45, 1.4, 6.99], [-0.0, 0.86, 8.55], [-0.0, 3.02, 8.84], [-1.45, 2.51, 10.45], [-10.17, 4.69, 10.75], [-1.45, 7.97, 12.33], [-1.45, 2.57, 12.64], [-0.0, 2.05, 14.2], [-1.47, 8.02, 14.52], [-1.46, 3.72, 16.03], [-10.15, 5.87, 16.37], [-1.41, 1.56, 17.86], [-2.93, 7.67, 18.3], [-8.72, 10.52, 6.71], [-10.17, 8.97, 6.99], [-8.72, 8.44, 8.55], [-8.72, 10.6, 8.84], [-0.0, 6.3, 10.45], [-8.71, 8.48, 10.75], [-0.0, 4.18, 12.33], [0.0, 6.35, 12.64], [-8.71, 9.62, 14.2], [-0.0, 4.23, 14.51], [-0.0, 7.48, 16.0], [-8.71, 9.65, 16.41], [-10.15, 9.09, 17.98], [-1.43, 3.72, 18.16], [-7.26, 6.73, 6.71], [-8.71, 5.19, 6.99], [-7.26, 4.65, 8.55], [-7.26, 6.81, 8.84], [-8.72, 6.3, 10.45], [-7.26, 4.69, 10.75], [-8.71, 4.18, 12.33], [-8.71, 6.35, 12.64], [-7.25, 5.85, 14.23], [-8.7, 4.22, 14.51], [-8.71, 7.49, 16.06], [-7.23, 5.89, 16.45], [-8.68, 5.38, 17.99], [-10.1, 11.26, 18.09], [-3.97, 7.15, 31.69], [-1.29, 7.54, 30.9], [-0.51, 3.52, 31.48], [-3.5, 1.49, 30.45], [-3.5, 5.01, 30.06], [-0.5, 5.38, 29.54], [-1.5, 2.5, 29.47], [-2.66, 7.29, 28.53], [-4.57, 2.61, 28.48], [-2.3, 4.4, 27.55], [-9.9, 7.33, 27.51], [-0.23, 6.37, 26.68], [-1.83, 1.63, 26.58], [-2.96, 6.4, 25.67], [-4.15, 3.49, 25.56], [-0.99, 4.16, 24.93], [-3.68, 8.65, 24.92], [-3.44, 4.9, 23.81], [-0.7, 7.51, 23.86], [-2.79, 2.44, 23.18], [-3.97, 7.18, 22.94], [-10.11, 6.18, 22.44], [-1.52, 5.33, 22.35], [-2.0, 8.1, 21.28], [-4.49, 9.04, 20.6], [-2.38, 3.35, 20.66], [-1.42, 5.97, 19.63], [-0.06, 1.93, 19.63], [-9.05, 9.04, 31.69], [-6.37, 9.43, 30.9], [-5.59, 5.41, 31.48], [-8.58, 3.39, 30.45], [-8.59, 6.9, 30.06], [-5.59, 7.28, 29.54], [-6.58, 4.4, 29.47], [-7.74, 9.18, 28.53], [-9.65, 4.51, 28.48], [-7.39, 6.3, 27.55], [-4.82, 5.43, 27.51], [-5.31, 8.27, 26.68], [-6.91, 3.53, 26.58], [-8.04, 8.3, 25.67], [-9.24, 5.39, 25.56], [-6.07, 6.06, 24.93], [-8.66, 10.59, 24.91], [-8.15, 6.75, 23.78], [-5.81, 9.4, 23.57], [-7.64, 4.3, 23.03], [-8.81, 9.04, 23.05], [-4.97, 4.19, 21.98], [-6.6, 7.26, 21.89], [-7.07, 9.78, 20.5], [-9.48, 11.04, 21.16], [-7.28, 5.46, 20.1], [-9.61, 8.19, 20.54], [-4.29, 6.02, 20.1]], "relaxed_positions_A": [[-5.81, 2.94, 6.71], [-7.26, 8.97, 6.99], [-5.81, 8.44, 8.55], [-5.81, 3.02, 8.84], [-7.26, 10.09, 10.45], [-5.81, 8.48, 10.75], [-7.26, 7.97, 12.33], [-7.26, 10.14, 12.64], [-5.8, 9.64, 14.22], [-7.25, 8.02, 14.52], [-7.25, 3.72, 16.05], [-5.8, 9.69, 16.43], [-7.25, 9.22, 18.05], [-8.58, 7.56, 18.24], [-4.36, 6.73, 6.71], [-5.81, 5.19, 6.99], [-4.36, 4.65, 8.55], [-4.36, 6.81, 8.84], [-5.81, 6.3, 10.45], [-4.36, 4.69, 10.75], [-5.81, 4.18, 12.33], [-5.81, 6.35, 12.64], [-4.36, 5.86, 14.24], [-5.8, 4.24, 14.53], [-5.8, 7.52, 16.14], [-4.36, 5.92, 16.48], [-5.81, 5.4, 18.21], [-7.29, 3.72, 18.15], [-2.91, 2.94, 6.71], [-4.36, 8.97, 6.99], [-2.91, 8.44, 8.55], [-2.91, 3.02, 8.84], [-4.36, 2.51, 10.45], [-2.9, 8.48, 10.75], [-4.36, 7.97, 12.33], [-4.36, 2.57, 12.64], [-2.91, 2.06, 14.21], [-4.36, 8.02, 14.53], [-4.36, 3.75, 16.15], [-2.92, 2.14, 16.41], [-4.42, 9.25, 18.12], [-5.85, 7.61, 18.34], [-1.46, 6.73, 6.71], [-2.9, 5.19, 6.99], [-1.45, 4.65, 8.55], [-1.45, 6.81, 8.84], [-2.91, 6.3, 10.45], [-1.45, 4.69, 10.75], [-2.9, 4.18, 12.33], [-2.9, 6.35, 12.64], [-1.46, 5.85, 14.21], [-2.92, 4.24, 14.52], [-2.92, 7.53, 16.11], [-1.47, 5.9, 16.41], [-2.98, 5.43, 18.09], [-4.41, 3.75, 18.4], [-0.0, 2.94, 6.71], [-1.45, 1.4, 6.99], [-0.0, 0.86, 8.55], [-0.0, 3.02, 8.84], [-1.45, 2.51, 10.45], [-10.17, 4.69, 10.75], [-1.45, 7.97, 12.33], [-1.45, 2.57, 12.64], [-0.0, 2.05, 14.2], [-1.46, 8.02, 14.51], [-1.46, 3.73, 16.03], [-10.15, 5.89, 16.37], [-1.41, 1.59, 17.88], [-2.98, 7.71, 18.28], [-8.72, 10.52, 6.71], [-10.17, 8.97, 6.99], [-8.72, 8.44, 8.55], [-8.72, 10.6, 8.84], [-0.0, 6.3, 10.45], [-8.71, 8.48, 10.75], [0.0, 4.18, 12.33], [0.0, 6.35, 12.64], [-8.71, 9.63, 14.2], [-0.0, 4.23, 14.51], [-0.0, 7.49, 16.02], [-8.71, 9.66, 16.38], [-10.16, 9.1, 18.03], [-1.48, 3.75, 18.15], [-7.26, 6.73, 6.71], [-8.71, 5.19, 6.99], [-7.26, 4.65, 8.55], [-7.26, 6.81, 8.84], [-8.72, 6.3, 10.45], [-7.26, 4.69, 10.75], [-8.71, 4.18, 12.33], [-8.71, 6.35, 12.64], [-7.25, 5.85, 14.22], [-8.71, 4.23, 14.5], [-8.71, 7.51, 16.07], [-7.24, 5.91, 16.42], [-8.68, 5.41, 18.05], [-10.03, 11.28, 18.13], [-4.03, 7.21, 31.68], [-1.35, 7.6, 30.9], [-0.57, 3.58, 31.48], [-3.56, 1.56, 30.44], [-3.57, 5.07, 30.05], [-0.57, 5.45, 29.53], [-1.56, 2.57, 29.46], [-2.72, 7.35, 28.53], [-4.63, 2.68, 28.47], [-2.37, 4.47, 27.55], [-9.97, 7.39, 27.51], [-0.29, 6.44, 26.67], [-1.89, 1.7, 26.57], [-3.02, 6.47, 25.67], [-4.22, 3.56, 25.55], [-1.05, 4.23, 24.92], [-3.72, 8.72, 24.92], [-3.55, 4.96, 23.78], [-0.78, 7.53, 23.84], [-2.9, 2.5, 23.14], [-4.08, 7.23, 22.95], [-10.22, 6.29, 22.47], [-1.63, 5.39, 22.34], [-2.11, 8.17, 21.29], [-4.58, 9.12, 20.58], [-2.47, 3.44, 20.62], [-1.47, 6.09, 19.59], [-0.14, 1.99, 19.63], [-9.12, 9.11, 31.68], [-6.44, 9.5, 30.9], [-5.66, 5.48, 31.48], [-8.64, 3.45, 30.44], [-8.65, 6.97, 30.05], [-5.65, 7.34, 29.53], [-6.64, 4.46, 29.46], [-7.8, 9.25, 28.53], [-9.71, 4.57, 28.47], [-7.45, 6.36, 27.55], [-4.88, 5.5, 27.51], [-5.38, 8.33, 26.67], [-6.97, 3.59, 26.57], [-8.11, 8.36, 25.67], [-9.3, 5.45, 25.55], [-6.13, 6.12, 24.92], [-8.73, 10.65, 24.91], [-8.18, 6.82, 23.74], [-5.92, 9.44, 23.52], [-7.74, 4.39, 23.04], [-8.89, 9.11, 23.02], [-5.1, 4.23, 21.98], [-6.69, 7.28, 21.76], [-7.17, 9.89, 20.56], [-9.6, 11.15, 21.22], [-7.28, 5.43, 20.02], [-9.71, 8.31, 20.48], [-4.35, 6.08, 20.11]], "largest_force_eV_per_A": 0.023}, "notes_on_the_results": {"warnings": ["The joined cell has rearranged, moving an atom of Ta in Ta₆S by 2.9 Å, and another search could end elsewhere.", "Alone, the slab of Ta₆S has rearranged, moving an atom of Ta by 3.1 Å, much as in the joined cell. Its bare levels are that slab's, and the work is measured against it."]}, "run_times": ["structure search with the learned potential PET-MAD and D3 (154 atoms): 484 s on 16 vCPUs (AMD EPYC).", "r²SCAN+rVV10 relaxation of a slab in our DFT code, 3 runs (56 to 154 atoms): 75 to 457 s each on 16 vCPUs (AMD EPYC, Intel Xeon).", "r²SCAN+rVV10 single point of a slab in our DFT code (154 atoms): 415 s on 60 vCPUs (Intel Xeon).", "r²SCAN+rVV10 single point of a slab in our DFT code, 2 runs (56 to 98 atoms): 103 to 128 s each on 16 vCPUs (AMD EPYC, Intel Xeon)."]}